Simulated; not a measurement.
{"material": "amorphous Zn₅₀Ge₃₀W₂₀ oxide", "nominal_atomic_percent": {"Ge": 11.11, "O": 62.96, "W": 7.41, "Zn": 18.52}, "how_its_cells_were_made": "The learned potential PET-MAD-S 1.6 cooled 6 melts of about 99 atoms (starting temperature 3000 to 3500 K) at 67 to 76 K/ps, with its pressure corrected to DFT's, to 45% of their starting temperature, and then to 300 K in a few ps. VASP, in r²SCAN+rVV10 without spin, then relaxed each glass's atoms and volume at 0 K. Springs kept the hot anions from pairing. So fast a quench leaves more disorder than a real glass has, and the composition may really crystallise or unmix.", "cell": "Number 3 of 6. One cell's values scatter about the glass's.", "atoms_in_the_cell": {"Ge": 11, "O": 61, "W": 7, "Zn": 18}, "structure": {"method": "A learned potential's quench, last relaxed in r²SCAN+rVV10 by our DFT code.", "cubic_cell_side_angstrom": 10.82, "positions_angstrom": {"Ge": [[3.18, 0.19, 7.87], [7.83, 9.28, 3.53], [8.72, 0.02, 9.23], [1.14, 2.16, 9.04], [3.7, 9.04, 3.19], [6.83, 1.71, 0.17], [10.65, 4.04, 6.71], [7.43, 3.64, 5.77], [8.39, 3.13, 8.67], [1.58, 3.73, 3.76], [0.8, 6.8, 6.49]], "O": [[0.8, 5.14, 10.54], [10.1, 5.89, 6.1], [3.94, 4.19, 1.17], [6.51, 5.19, 2.42], [5.99, 8.36, 9.75], [2.31, 7.28, 5.73], [0.19, 3.51, 4.82], [7.1, 5.33, 5.33], [4.79, 7.0, 0.62], [4.96, 2.33, 3.14], [1.65, 5.35, 3.25], [9.17, 6.59, 9.99], [7.2, 10.27, 8.46], [1.48, 10.67, 6.07], [4.37, 4.87, 3.9], [7.24, 3.98, 7.62], [2.75, 2.76, 4.63], [9.88, 4.27, 8.5], [8.53, 3.65, 10.39], [5.44, 7.1, 7.86], [7.51, 7.84, 4.45], [0.65, 7.64, 8.06], [9.18, 1.55, 8.5], [1.68, 0.51, 8.73], [9.29, 9.38, 10.03], [4.52, 7.64, 3.95], [4.24, 4.16, 7.31], [5.73, 9.32, 6.43], [6.14, 2.37, 5.68], [2.61, 0.99, 0.81], [3.84, 10.18, 4.51], [7.39, 9.02, 1.84], [4.43, 9.63, 1.73], [3.93, 1.04, 6.55], [5.68, 5.05, 9.78], [1.33, 5.1, 6.95], [0.21, 10.4, 1.05], [6.94, 10.7, 4.12], [3.29, 9.27, 7.7], [2.45, 3.22, 9.54], [10.59, 8.43, 5.55], [6.85, 2.77, 1.56], [9.79, 1.76, 2.35], [0.72, 2.58, 7.39], [0.29, 2.04, 10.63], [7.97, 3.09, 3.99], [1.28, 0.54, 3.17], [2.94, 9.27, 10.43], [9.9, 10.08, 7.78], [5.52, 0.63, 0.62], [2.11, 8.38, 2.98], [9.64, 0.38, 5.16], [9.1, 3.13, 6.28], [1.42, 2.98, 2.13], [3.16, 6.4, 9.23], [9.54, 5.03, 1.45], [9.51, 9.51, 3.04], [8.23, 0.64, 0.09], [6.66, 2.27, 9.35], [4.26, 0.5, 9.28], [8.1, 7.86, 7.45]], "W": [[6.54, 8.64, 7.88], [4.91, 6.6, 9.69], [3.82, 10.73, 0.16], [0.5, 1.28, 1.6], [10.62, 10.12, 6.15], [5.07, 4.0, 2.51], [9.84, 5.05, 10.5]], "Zn": [[9.66, 2.18, 4.43], [8.43, 6.7, 5.73], [2.67, 4.64, 8.22], [9.07, 9.75, 1.07], [4.24, 3.08, 5.8], [2.84, 6.51, 3.99], [2.24, 8.2, 8.97], [6.79, 1.64, 3.37], [5.9, 8.49, 0.96], [5.5, 3.5, 8.46], [5.59, 0.35, 5.58], [0.57, 9.42, 2.94], [2.54, 0.86, 4.67], [9.74, 8.0, 8.79], [3.72, 8.64, 5.94], [6.12, 6.42, 4.01], [8.19, 4.09, 2.32], [2.13, 3.97, 0.54]]}}, "density": {"method": "The volume that VASP's r²SCAN+rVV10 gave after the learned potential's quench.", "known_error": "It was 4% from the measured density (root mean square) in 45 oxide glasses and dense films.", "g_per_cm3": 5.56}, "thermal_conductivity": {"method": "Calculated by the harmonic theory of Allen and Feldman, in r²SCAN+rVV10 without spin, by our plane-wave PAW DFT code. That relaxed the cell's atoms again at its volume, to 0.003 eV/Å, and found its force constants by perturbation theory, at 500 eV and Γ. They were interpolated to 4×4×4 wavevectors, with the long-ranged forces of the Born charges. A mode's diffusivity sums its couplings to the others by the heat flux, and we gave that sum's delta function a Gaussian's standard deviation of 1 meV, which is four spacings of the lower half of the modes. The modes have Bose–Einstein statistics, and the structure is frozen at every temperature. Anharmonicity, the long free paths of sound waves, any electrons' heat and a film's interfaces are left out.", "known_error": "It usually reads low, and it failed its check on films. For about 55 bulk oxide glasses at room temperature, it gave a median 0.8 of the measured value, and 0.65 to 1.1 for eight in ten. About a quarter of those were measured as diffusivities, which we multiplied by our own heat capacities. For 19 oxide and nitride films the median was 0.8 too, but that range was 0.5 to 1.6, and it predicted the changes between one laboratory's films no better than assuming none. In–Zn and In–Ga–Zn oxides read 0.45 to 0.75, and no oxide of Hf or Zr could be checked. Other temperatures are nearly unchecked, and the cold values can be much lower still, as Si₃N₄'s was at 100 K.", "at_300_k_w_per_m_k": 0.61, "along_x_y_and_z_at_300_k_w_per_m_k": [0.618, 0.553, 0.659], "by_temperature_w_per_m_k": {"100 K": 0.363, "150 K": 0.465, "200 K": 0.53, "250 K": 0.576, "300 K": 0.61, "400 K": 0.653, "500 K": 0.678, "600 K": 0.694}}, "dielectric_response": {"method": "Perturbation theory in r²SCAN+rVV10 by our DFT code, on a shifted 2×2×2 mesh, with the ions' part from the harmonic modes at Γ. One soft mode can dominate that part in a cell.", "known_error": "These weren't themselves checked against measurements. In 356 oxide cells both constants were a median 2% above those of a method in VASP, whose static constant erred by about 25% against measured oxides. That one was 1.6 to 1.8 times too high for five of nine films with much La or Zr, and only 0.4 to 0.6 of the four highest measured constants, those of Nb₂O₅, SrTa₂O₆, LaLuO₃ and a bismuth borate.", "electronic_dielectric_constant": 3.6, "static_dielectric_constant": 11.9, "mean_born_charges_e": {"Ge": 3.66, "O": -1.87, "W": 4.79, "Zn": 2.25}}, "run_times": ["r²SCAN+rVV10 relaxation, perturbation theory with a field and Allen–Feldman sums in our DFT code (97 atoms): 557 s on 16 vCPUs (AMD EPYC)."]}